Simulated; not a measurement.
{"reaction": "[NiI(H₂O)₅]⁺ + I⁻ ⇌ [NiI₂(H₂O)₄] + H₂O", "what": "Binding of I⁻, to give Ni(II) with 2 × iodide, at a net charge of 0", "ligand": {"name": "iodide", "as_a_neutral_molecule": "HI", "SMILES_without_its_movable_protons,_and_with_its_donors_numbered": "[I-:1]"}, "about": "An equilibrium in water at 25 °C and infinite dilution, of the sort that decides what wet etches, cleans and polishes dissolve and keep in solution. A complex here has one central atom, and is given in its lowest form found, with whatever number of bound waters that has. Ions and ligands are crossed to fill series, so many of these species would really precipitate, polymerise or react further, or form too slowly to be seen, and none of that is considered.", "series": ["Binding of I⁻, to give M(II) with 2 × iodide, at a net charge of 0", "Binding of L, with a charge of −1, to give Ni(II) with 2 × L, at a net charge of 0", "Binding of I⁻, to give Ni(II) with n × iodide, at a net charge of +2 − n"], "method": {"solvent": "There are two models of the water, both inside a continuum. The fuller one gives each solute 12 explicit outer waters, beyond any that are bound to its centre. The other has no outer waters. The continuum has no hydrogen bonds, and hydrates small or highly charged ions too weakly, so without outer waters a reaction that neutralises charge is often too favourable by many powers of ten.", "structures": "The learned potential OrbMol-v2, with a cheap continuum and corrections from DFT, searched the number of bound waters, the donors, the protons' places, the shape and the conformation. The lowest forms were then relaxed in B3LYP-D4 by PySCF, in C-PCM water with SMD's radii, with def2-SVP on H to F, def2-TZVP on heavier atoms (less the main groups' f functions), and diffuse functions on N, chalcogens and halogens. They were ranked by their free energy in ωB97M-V, the main method, less 8 kJ/mol for each bound water, which is our estimate of its gain from outer waters. The lowest was given outer waters, as were any close second and any likely form with one or two more bound waters, which may last only among outer ones. The lowest of those was then taken, by that method and the potential's vibrations, or by DFT's own where those were in doubt. It's used in every method. The model with no outer waters uses the form from which that cluster was begun, which needn't be its own lowest. Except under its clusters, a species is described below as it is with no outer waters.", "outer_waters": "The learned potential searched about 250 arrangements of the outer waters on that form, and B3LYP-D4 relaxed the whole of the likeliest cluster in which the solute keeps its protons and ligands. Its vibrations are from one-sided differences of DFT's forces, less the potential's estimate of their anharmonic error. A solute X has the chemical potential of X(H₂O)₁₂, less that of (H₂O)₁₂ at a twelfth of the liquid's concentration. One minimum so stands for the liquid's many arrangements. Bound waters may come off as it relaxes, which leaves more than 12 outer ones, and those further ones are subtracted at water's own chemical potential. The solute's conformation isn't searched again among the waters, so it may keep an inner hydrogen bond that they would really open. A free ligand, or an ion with only water's ligands, usually has the mean of two or three independent searches. Any CCSD(T) value with outer waters is ωB97M-V's, plus what CCSD(T) changes in the reaction without them, in which each proton is for this counted as H₃O⁺ less H₂O. There is none if a species has another form among the waters.", "free_energies": "All methods share the terms for nuclear motion: a rigid rotor with B3LYP-D4's unscaled harmonic vibrations, from differences of its forces, with Grimme's free-rotor entropy for modes under about 100 cm⁻¹. Small imaginary wavenumbers, which waters' nearly free turns often give, count as real. The terms include the spin's multiplicity and the symmetry number, which for a complex and its clusters is that of its donors on the nearest ideal polyhedron, halved if it's chiral and its ligand isn't. A linear complex has the whole molecule's, if that is larger. Other forms, conformers and orbital degeneracy aren't counted. Solutes are at 1 mol/L, and water is the pure liquid.", "energies": "Final energies are single points by PySCF, in the def2-TZVPD basis with density fitting, in SMD's continuum of water at 25 °C, with SMD18's radii for Br and I and at least 2 Å for each metal. Elements past Kr have def2's scalar-relativistic core potentials, and there is no other relativity, no spin–orbit coupling and no counterpoise correction. The second continuum is C-PCM, with 1.2 times the van der Waals radii (1.32 Å for H, and at least 2.4 Å for metals) and no surface tensions. The values in a vacuum are on the same structures. There most ions with two or more negative charges don't bind their last electrons, which only the basis holds in. Open shells are unrestricted. Several fillings of the centre's open shell were tried where its levels lie close. ", "water": "With outer waters, a water molecule's chemical potential is the step from (H₂O)₁₂ to (H₂O)₁₃, by the means of about 16 searches of each. Without them, it's that of one molecule in the continuum, at 55.34 mol/L.", "properties": "Charges, spins and Wiberg's bond orders are of ωB97M-V's orbitals in SMD, in intrinsic atomic orbitals that are built on the free atoms' Hartree–Fock orbitals. The frontier levels are that calculation's too, where the lowest empty one is often a diffuse state, and the dipole is about the centre of mass.", "tests": "Of 464 species that were searched again with twice the starts, 13 came out over 14 kJ/mol lower with outer waters, which is 2.5 powers of ten in a constant, and 13 as much higher. The largest fall was 25 kJ/mol. Of 925 searches of outer waters on ions that had several, 1 ended over 25 kJ/mol above their middle one, or the lower of two. Such a stray is left out, but wouldn't be noticed in a complex with a ligand, which nearly always has only one. In 189 reactions with no outer waters, ωB97M-V/def2-QZVPPD was 2.9 kJ/mol from the main method on average (4.2% of their free energies' mean size). In 189 reactions with no outer waters, ωB97M-V by Psi4 was 0.9 kJ/mol from the main method on average (1.3% of their free energies' mean size).", "runs": "The runs below include those on rival forms, whose warnings needn't apply to the forms that are used."}, "results": [{"model": "with 12 outer waters", "equation": "[NiI(H₂O)₅]⁺ + I⁻ ⇌ [NiI₂(H₂O)₄] + H₂O", "known_error": "Against 553 binding constants that were measured, or follow from measured constants, ωB97M-V's values with 12 outer waters were 2.5 powers of ten off on average (50% of their mean size), with a mean error of +1.8. The other methods' average misses were: PBE0-D3(BJ) 3.3, r²SCAN-D4 2.9, CCSD(T) 2.5 (on 131). Between like-charged cases that differ only in the ion or the ligand, the 2741 changes were off by 67% of their measured mean size, and 92% of the 1754 of a power of ten or more had the right sign. Within one oxidation state, the 2708 changes were off by 67% of their measured mean size, and 92% of the 1736 of a power of ten or more had the right sign. The check of ωB97M-V, whose marks were 2 powers of ten, 50% and 85%, was missed. For the 270 with a ligand that we class, like this one, as binding by one donor, the mean error was +0.3, with a standard deviation of 1.9. For the 47 with this case's charges, the mean error was +0.0, with a standard deviation of 2.1. For the 43 with this ion, the mean error was +3.4, with a standard deviation of 2.5. For the 4 with this ligand, the mean error was −0.8.", "scatter": "Independent searches of one solute's outer waters scatter by about 6 kJ/mol, which here is a standard deviation of about 1.5 in the value.", "log₁₀ K of binding": {"ωB97M-V": -3.1, "PBE0-D3(BJ)": -2.2, "r²SCAN-D4": -2.5}, "agreement": "The 3 methods agree in sign, and span 0.9, or 29% of ωB97M-V's value. They share the structures and the model of the water, whose errors aren't in that spread."}, {"model": "with no outer waters", "equation": "[NiI(H₂O)₅]⁺ + I⁻ ⇌ [NiI₂(H₂O)₄] + H₂O", "known_error": "Against 553 binding constants that were measured, or follow from measured constants, ωB97M-V's values with no outer waters were 9.3 powers of ten off on average (185% of their mean size), with a mean error of +9.3. The other methods' average misses were: PBE0-D3(BJ) 10.0, r²SCAN-D4 10.1, LC-ωPBE-D3(BJ) 10.4, CCSD(T) 9.1 (on 188). Between like-charged cases that differ only in the ion or the ligand, the 2741 changes were off by 121% of their measured mean size, and 93% of the 1754 of a power of ten or more had the right sign. Within one oxidation state, the 2708 changes were off by 120% of their measured mean size, and 93% of the 1736 of a power of ten or more had the right sign. The check of ωB97M-V, whose marks were 2 powers of ten, 50% and 85%, was missed. For the 270 with a ligand that we class, like this one, as binding by one donor, the mean error was +6.9, with a standard deviation of 5.1. For the 47 with this case's charges, the mean error was +7.4, with a standard deviation of 4.2. For the 43 with this ion, the mean error was +9.3, with a standard deviation of 5.4. For the 4 with this ligand, the mean error was +4.8.", "log₁₀ K of binding": {"ωB97M-V": 1.3, "PBE0-D3(BJ)": 1.8, "r²SCAN-D4": 1.6, "LC-ωPBE-D3(BJ)": 2.0}, "agreement": "The 4 methods agree in sign, and span 0.7, or 54% of ωB97M-V's value. They share the structures and the model of the water, whose errors aren't in that spread.", "in_another_continuum": {"ωB97M-V in C-PCM": 1.0}}], "free_energy's_parts_kJ_per_mol": {"ωB97M-V energy in a vacuum": -458.4, "ωB97M-V SMD solvation": 453.5, "B3LYP-D4 nuclear motion, with spin and symmetry": -2.5, "total with no outer waters": -7.3, "ωB97M-V change to the model with outer waters": 24.8, "total with 12 outer waters": 17.5}, "species": [{"species": "[NiI(H₂O)₅]⁺", "spin": "triplet", "spins_tried": ["triplet"], "ωB97M-V_⟨S²⟩": 2.004, "coordination_number": 6, "shape": "octahedral", "opposite_each_other": ["H₂O and H₂O", "H₂O and H₂O", "H₂O and I"], "bonds_to_the_centre": [{"donor": "I", "B3LYP-D4_lengths_Å": [2.752], "ωB97M-V_bond_orders": [0.3]}, {"donor": "H₂O", "B3LYP-D4_lengths_Å": [2.094, 2.095, 2.097, 2.101, 2.113], "ωB97M-V_bond_orders": [0.16, 0.16, 0.16, 0.16, 0.14]}], "ωB97M-V_charges_e": {"Ni": 1.33, "I": -0.77, "H₂O, on average": 0.09}, "ωB97M-V_spin_on_the_centre": 1.76, "most_positive_proton": {"on": "O", "ωB97M-V_charge_e": 0.435, "B3LYP-D4_bond_length_Å": 0.972}, "ωB97M-V_levels_eV": {"highest filled": -8.747, "lowest empty": 0.424}, "ωB97M-V_dipole_D": 15.97, "ωB97M-V_SMD_solvation_energy_kJ_per_mol": -361.4, "B3LYP-D4_zero_point_energy_kJ_per_mol": 325.8, "symmetry_number": 4, "searched": {"relaxations by the learned potential": 132, "constitutions ranked by DFT": 4, "forms that DFT began to relax": 6}, "its_clusters_with_outer_waters": [{"hydrogen_bonds_given_to_the_outer_waters": 9, "hydrogen_bonds_taken_from_them": 5, "ωB97M-V_charge_on_them_e": 0.42, "B3LYP-D4_bonds_to_the_centre_Å": {"I": [2.859], "H₂O": [2.082, 2.089, 2.109, 2.112, 2.124]}, "ωB97M-V_chemical_potential_less_that_with_no_outer_waters_kJ_per_mol": -7.0}]}, {"species": "I⁻", "spin": "singlet", "ωB97M-V_most_negative_donor's_charge_e": -1.0, "ωB97M-V_levels_eV": {"highest filled": -8.031, "lowest empty": 1.075}, "ωB97M-V_dipole_D": 0.0, "ωB97M-V_SMD_solvation_energy_kJ_per_mol": -234.9, "B3LYP-D4_zero_point_energy_kJ_per_mol": 0.0, "symmetry_number": 1, "its_clusters_with_outer_waters": [{"hydrogen_bonds_given_to_the_outer_waters": 0, "hydrogen_bonds_taken_from_them": 4, "ωB97M-V_charge_on_them_e": -0.2, "ωB97M-V_chemical_potential_less_that_with_no_outer_waters_kJ_per_mol": -5.4}, {"hydrogen_bonds_given_to_the_outer_waters": 0, "hydrogen_bonds_taken_from_them": 5, "ωB97M-V_charge_on_them_e": -0.24, "ωB97M-V_chemical_potential_less_that_with_no_outer_waters_kJ_per_mol": -13.8}, {"hydrogen_bonds_given_to_the_outer_waters": 0, "hydrogen_bonds_taken_from_them": 4, "ωB97M-V_charge_on_them_e": -0.22, "ωB97M-V_chemical_potential_less_that_with_no_outer_waters_kJ_per_mol": -7.8}]}, {"species": "[NiI₂(H₂O)₄]", "spin": "triplet", "spins_tried": ["triplet"], "ωB97M-V_⟨S²⟩": 2.005, "coordination_number": 6, "shape": "octahedral", "opposite_each_other": ["H₂O and H₂O", "H₂O and H₂O", "I and I"], "bonds_to_the_centre": [{"donor": "I", "B3LYP-D4_lengths_Å": [2.782, 2.783], "ωB97M-V_bond_orders": [0.27, 0.27]}, {"donor": "H₂O", "B3LYP-D4_lengths_Å": [2.107, 2.108, 2.108, 2.109], "ωB97M-V_bond_orders": [0.16, 0.16, 0.16, 0.16]}], "ωB97M-V_charges_e": {"Ni": 1.26, "I, on average": -0.79, "H₂O, on average": 0.08}, "ωB97M-V_spin_on_the_centre": 1.72, "most_positive_proton": {"on": "O", "ωB97M-V_charge_e": 0.427, "B3LYP-D4_bond_length_Å": 0.972}, "ωB97M-V_levels_eV": {"highest filled": -8.664, "lowest empty": 0.037}, "ωB97M-V_dipole_D": 0.05, "ωB97M-V_SMD_solvation_energy_kJ_per_mol": -111.9, "B3LYP-D4_zero_point_energy_kJ_per_mol": 261.1, "symmetry_number": 8, "searched": {"relaxations by the learned potential": 132, "constitutions ranked by DFT": 8, "forms that DFT began to relax": 6}, "other_forms": [{"form": "[NiI₂(H₂O)₃]", "spin": "triplet", "shape": "square pyramidal", "donors": {"I": 2, "H₂O": 3}, "free_energy_above_it_with_no_outer_waters_kJ_per_mol": {"ωB97M-V": 21.6, "PBE0-D3(BJ)": 14.7, "r²SCAN-D4": 23.1, "LC-ωPBE-D3(BJ)": 14.8}}], "B3LYP-D4_harmonic_wavenumbers_cm⁻¹": "56 63 72 83 86 89 94 131 138 148 149 154 160 162 176 247 308 325 326 468 477 483 491 583 592 594 630 1559 1561 1566 1569 3725 3726 3726 3728 3804 3804 3805 3806", "B3LYP-D4_atoms_Å": "Ni 0.000 0.000 0.000; I 2.285 1.530 -0.424; I -2.284 -1.529 0.428; O -0.421 1.100 1.748; O 1.128 -1.383 1.123; O 0.424 -1.098 -1.749; O -1.122 1.380 -1.132; H -1.375 1.118 1.937; H -0.156 2.032 1.670; H 1.865 -0.966 1.601; H 0.597 -1.830 1.803; H 1.379 -1.115 -1.935; H 0.161 -2.030 -1.668; H -0.582 1.819 -1.810; H -1.853 0.958 -1.615", "its_clusters_with_outer_waters": [{"hydrogen_bonds_given_to_the_outer_waters": 6, "hydrogen_bonds_taken_from_them": 8, "ωB97M-V_charge_on_them_e": 0.16, "B3LYP-D4_bonds_to_the_centre_Å": {"I": [2.862, 2.876], "H₂O": [2.079, 2.093, 2.1, 2.124]}, "ωB97M-V_chemical_potential_less_that_with_no_outer_waters_kJ_per_mol": -0.2}], "the_first_cluster's_B3LYP-D4_atoms_Å": "Ni 0.000 0.000 0.000; I 2.470 1.288 -0.715; I -2.287 -1.584 0.675; O -0.247 1.191 1.704; O 1.190 -1.358 1.118; O 0.215 -1.183 -1.722; O -1.091 1.378 -1.110; H -1.203 1.395 1.894; H 0.210 2.065 1.673; H 2.118 -1.097 0.995; H 1.012 -1.234 2.095; H 0.945 -0.843 -2.265; H 0.497 -2.103 -1.456; H -0.712 1.553 -2.014; H -2.060 1.199 -1.232; O -3.764 0.964 -1.328; H -3.816 0.169 -0.764; H -4.203 1.658 -0.811; O -2.857 1.612 2.238; H -3.176 2.446 1.802; H -3.231 0.873 1.727; O 1.028 3.631 1.524; H 1.366 4.084 2.312; H 1.812 3.370 1.006; O 1.025 -3.521 -0.677; H 1.953 -3.650 -0.983; H 1.105 -3.005 0.150; O 0.637 -0.619 3.622; H 0.337 0.183 3.141; H -0.205 -1.023 3.942; O 0.104 2.077 -3.421; H 0.023 3.055 -3.289; H 1.015 1.874 -3.145; O -0.269 4.733 -2.804; H -0.524 4.583 -1.861; H 0.552 5.246 -2.767; O 3.616 -3.796 -1.636; H 4.221 -4.248 -1.026; H 4.006 -2.915 -1.753; O -1.080 3.994 -0.271; H -1.080 3.038 -0.521; H -0.361 4.056 0.394; O -3.460 3.973 1.077; H -2.628 4.059 0.545; H -4.182 3.998 0.431; O -3.019 0.871 4.881; H -2.989 1.239 3.965; H -2.403 1.419 5.390; O -1.870 -1.586 4.307; H -2.128 -1.707 3.373; H -2.298 -0.733 4.564"}], "run_times": ["a search by a learned potential (OrbMol-v2, with a cheap continuum), with single points and forces by B3LYP-D4 in C-PCM water in PySCF, 2 runs (15 to 17 atoms): 311 to 363 s each on 8 vCPUs (AMD EPYC).", "relaxation of the likeliest forms by B3LYP-D4 in C-PCM water, in PySCF, 2 runs (15 to 17 atoms): 411 to 467 s each on 8 vCPUs (AMD EPYC).", "a search by a learned potential (OrbMol-v2, with a cheap continuum), with single points by B3LYP-D4 in C-PCM water in PySCF (3 atoms): 18 s on 8 vCPUs (AMD EPYC).", "relaxation of the likeliest forms by B3LYP-D4 in C-PCM water, in PySCF (3 atoms): 17 s on 4 vCPUs (AMD EPYC).", "vibrations by B3LYP-D4 in C-PCM water, in PySCF (3 atoms): 5 s on 4 vCPUs (AMD EPYC).", "def2-TZVPD single points in PySCF, in four functionals in SMD water, and in ωB97M-V also in C-PCM and a vacuum, 8 runs (1 to 17 atoms): 9 to 492 s each on 4 vCPUs (AMD EPYC, Intel Xeon).", "vibrations by B3LYP-D4 in C-PCM water, in PySCF, 3 runs (12 to 17 atoms): 207 to 515 s each on 16 vCPUs (AMD EPYC, Intel Xeon).", "a search of outer waters by a learned potential (OrbMol-v2, with a cheap continuum), 5 runs (37 to 53 atoms): 407 to 913 s each on 32 vCPUs (AMD EPYC).", "relaxation with outer waters by B3LYP-D4 in C-PCM water, in PySCF, 5 runs (37 to 53 atoms): 264 to 1,619 s each on 16 vCPUs (AMD EPYC, Intel Xeon).", "vibrations with outer waters by B3LYP-D4 in C-PCM water, in PySCF, 9 runs (37 to 53 atoms): 628 to 3,869 s each on 32 vCPUs (AMD EPYC, Intel Xeon).", "def2-TZVPD single points in PySCF, in three functionals in SMD water, 2 runs (51 to 53 atoms): 1,753 to 1,926 s each on 16 vCPUs (AMD EPYC).", "single point by B3LYP-D4 in C-PCM water, in PySCF (1 atoms): 11 s on 4 vCPUs (Intel Xeon).", "def2-TZVPD single points in PySCF, in three functionals in SMD water, 3 runs (37 atoms): 615 to 781 s each on 8 vCPUs (AMD EPYC)."]}